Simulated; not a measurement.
{"formula": "Sb3O4F", "space_group": "P2_1/c", "property": "lattice thermal conductivity", "of": {"temperature_K": 600}, "method": {"name": "the phonons' Boltzmann equation with three-phonon, four-phonon and isotope scattering, and wave-like tunnelling between branches, on forces from r²SCAN", "program": "The DFT code, phono3py 4.13 and FourPhonon 1.3, with our own scripts for the force constants", "known_error": "In our test of r²SCAN near 300 K on 7 crystals with such strongly damped phonons, it was typically a factor of 1.4 from the measured value, and mostly too low."}, "notes": ["The crystal is taken as perfectly ordered, and any mixing of its elements on one kind of site, as in a solid solution, would usually lower the conductivity, and greatly if their masses differ widely.", "The conductivity is a mean over directions, for the perfect lattice as it is at 0 K, whether or not that survives to this temperature.", "The force constants were fitted to the forces in 70 randomly displaced supercells, with Born charges found by perturbation theory with r²SCAN.", "The strongest bonds set the cubic forces' share, which says little of a loosely held atom.", "The carriers' medians are weighted by the heat that each mode carries, and that of the free path needn't be the product of the other two. These medians follow whichever modes still carry the heat, so more scattering can raise them.", "Branches are counted from the lowest at each wavevector.", "The phonons' mesh has 147 wavevectors, and a listed mode's share of the heat is that of all its equivalent wavevectors together. The modes nearest Γ also stand for the longer waves that the mesh misses, so their shares, and those of the lowest frequencies, depend on the mesh. The four-phonon rates are sampled at random, so the lifetime and share of a mode that is scattered mostly that way can be far off.", "Tunnelling between branches is in the conductivity, and is left out of the shares of the heat and of the medians.", "An element's sites are numbered in the order in which the structure lists them.", "Wavevectors q are in the reciprocal axes of the conventional cell.", "The values leave out spin–orbit coupling.", "The remaining notes are on the crystal's structure and ground state.", "The gap in r²SCAN is typically 20 to 30% too narrow, by our tests."], "caution": "Some of these results are doubtful; see the notes after them.", "values": {"conductivity_W_per_m_K": 0.88, "conductivity_by_axis_W_per_m_K": {"a": 0.94, "b": 0.77, "c": 0.94}, "principal_conductivities_W_per_m_K": [0.77, 0.82, 1.0], "isotopically_pure_conductivity_W_per_m_K": 0.88, "conductivity_in_100_nm_grains_W_per_m_K": 0.82, "conductivity_by_axis_within_one_100_nm_grain_W_per_m_K": {"a": 0.87, "b": 0.73, "c": 0.87}, "frequency_below_which_heat_is_carried_in_100_nm_grains_cm-1": {"50%": 33, "90%": 257}, "percent_of_heat_by_the_lowest_three_branches_in_100_nm_grains": 44, "lattice_thermal_diffusivity_mm2_per_s": 0.39, "isochoric_heat_capacity_MJ_per_m3_K": 2.25, "heat_carriers": {"median_free_path_nm": 8.6, "median_speed_km_per_s": 1.5, "median_lifetime_ps": 5.2, "percent_of_heat_capacity_that_carries_half_the_heat": 0.69}, "frequency_below_which_heat_is_carried_cm-1": {"50%": 30, "90%": 227}, "percent_of_heat_by_frequency_cm-1": {"0 to 100": 84, "100 to 200": 5, "200 to 300": 4, "300 to 400": 1, "400 to 500": 2, "500 to 600": 3, "over 600": 2}, "percent_of_heat_by_branch": {"1": 19, "2": 18, "3": 11, "4": 10, "5": 8, "6": 5, "7 to 96": 29}, "modes_that_carry_the_most_heat": [{"branch": 4, "at": "q = (0, 0, 1/3)", "equivalent_wavevectors": 2, "frequency_cm-1": 18, "speed_km_per_s": 3.2, "lifetime_ps": 13, "percent_of_heat": 3.1}, {"branch": 1, "at": "q = (0, 0, 1/3)", "equivalent_wavevectors": 2, "frequency_cm-1": 9, "speed_km_per_s": 1.6, "lifetime_ps": 52, "percent_of_heat": 3.0}, {"branch": 2, "at": "q = (0, 1/7, 1/3)", "equivalent_wavevectors": 4, "frequency_cm-1": 19, "speed_km_per_s": 1.8, "lifetime_ps": 11, "percent_of_heat": 2.9}, {"branch": 5, "at": "q = (1/7, 0, −1/3)", "equivalent_wavevectors": 2, "frequency_cm-1": 33, "speed_km_per_s": 2.7, "lifetime_ps": 11, "percent_of_heat": 2.8}, {"branch": 1, "at": "q = (1/7, 0, 0)", "equivalent_wavevectors": 2, "frequency_cm-1": 13, "speed_km_per_s": 1.6, "lifetime_ps": 24, "percent_of_heat": 2.6}, {"branch": 3, "at": "q = (1/7, 0, 0)", "equivalent_wavevectors": 2, "frequency_cm-1": 28, "speed_km_per_s": 2.5, "lifetime_ps": 9.5, "percent_of_heat": 2.5}, {"branch": 2, "at": "q = (1/7, 0, 0)", "equivalent_wavevectors": 2, "frequency_cm-1": 14, "speed_km_per_s": 1.6, "lifetime_ps": 21, "percent_of_heat": 2.2}, {"branch": 3, "at": "q = (0, 1/7, 0)", "equivalent_wavevectors": 2, "frequency_cm-1": 24, "speed_km_per_s": 2.4, "lifetime_ps": 7.6, "percent_of_heat": 2.2}], "heat_capacity_weighted_anharmonic_linewidth_percent_of_frequency": 7.3, "cubic_forces_at_classical_thermal_displacements_percent_of_harmonic": 22, "four_phonon_percent_of_heat_carrying_phonons_scattering": 21, "tunnelling_percent_of_conductivity": 45}, "structure": {"cell": {"a": 5.657, "b": 4.788, "c": 20.553, "beta": 94.27}, "sites": [["Sb", "4e", 0.1825, 0.0715, 0.0811], ["Sb", "4e", 0.2092, 0.0587, 0.7348], ["Sb", "4e", 0.3102, 0.5186, 0.9282], ["O", "4e", 0.1045, 0.1231, 0.6423], ["O", "4e", 0.0937, 0.6689, 0.7301], ["O", "4e", 0.1173, 0.6968, 0.4689], ["O", "4e", 0.3775, 0.1685, 0.5297], ["F", "4e", 0.3972, 0.6819, 0.3613]], "relaxed_in": "r²SCAN", "starting_structure": "a calculated one from the Materials Cloud three-dimensional crystals database, as copied in the data set Massive Atomic Diversity"}, "ground_state": {"method": "r²SCAN", "program": "dft", "energy_above_hull_meV_per_atom": 0, "magnetic_order": "none"}, "notes_on_the_results": {"notes": ["The direction of the lowest principal value lies along b.", "The conductivity would be 16% higher without four-phonon scattering, and unchanged in the relaxation-time approximation.", "Our own correction for the longest sound waves, which phono3py's mesh samples poorly, gives 9% of the conductivity.", "The grains' walls are taken to scatter every phonon. The conductivity in grains includes 0.39 W/(m K) of tunnelling, which was calculated again with the walls' scattering added to the modes' widths. The values by axis within one grain include tunnelling.", "Tunnelling isn't calculated again for the mean values without four-phonon scattering and with one isotope of each element, but is held at 0.39 W/(m K).", "By the fitted force constants, the lowest optical mode at Γ is 21 cm⁻¹, moving the atoms mostly along a, with 82% of its kinetic energy on Sb (41% on Sb3 and 37% on Sb1) and 13% on O; and the lowest mode of the waves that double the cell, at q = (0, 0, 1/2), is 13 cm⁻¹, moving the atoms mostly along a, with 82% of its kinetic energy on Sb (30% on Sb3 and 29% on Sb1) and 14% on O. Under 40 cm⁻¹ the fit can be off by tens of cm⁻¹, and can hide a weak instability. A mode can be low because its atoms are heavy, so these shares needn't show which atom is held most loosely.", "At 600 K its phonons are strongly damped. Heat then also shifts their frequencies, which is left out, and can change the value by a third or more.", "A separate calculation of its harmonic spectrum, by frozen waves, found no imaginary mode at its own wavevectors."]}, "run_times": {"this_property": ["Drawing of randomly displaced supercells: 3 s on 4 vCPUs (AMD EPYC).", "r²SCAN single point, 74 runs: from 11 s (128 atoms, 2 k-points) to 44 s (160 atoms, 3 k-points) on 16 vCPUs, summing to 29 min.", "r²SCAN DFPT permittivity and Born charges with their ground state (32 atoms, 16 k-points, further k-points of its own for the field's response): 51 s on 16 vCPUs (AMD EPYC).", "phono3py and FourPhonon, phonon Boltzmann transport with three-phonon scattering and randomly sampled four-phonon processes, after a fit of force constants to given forces (32 atoms, 147 three-phonon q-points): 9.7 min on 16 vCPUs (AMD EPYC).", "Together these used 10 vCPU-hours."]}}